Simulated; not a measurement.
{"formula": "LiAg2CuCl6", "space_group": "P1", "property": "relaxed structure and formation energy", "method": {"name": "r²SCAN", "program": "dft", "known_error": "On oxides and halides in our tests, it missed measured formation enthalpies by 0.07 eV per atom and volumes by 1% on average. Its competing phases and elements may have used any of our builds. Put on one zero, their energies agreed within 0.13 meV per atom in nine of ten, but about one magnetic run in fifty ended in another state."}, "notes": ["A learned potential took the relaxation's first steps, and DFT finished it. No distortion of lower symmetry was looked for, except any that an order of spins or orbitals brings, so the crystal may be unstable against one.", "The hull is built from a list of measured and predicted phases of these elements, in the same method. Most of those were relaxed by a learned potential and then loosely by DFT, which in a few left the potential's cell as it was.", "In our tests the cohesive energies of 22 transition metals missed by 0.4 eV per atom on average, and a compound carries its elements' errors in proportion.", "A label such as Ag1 counts that element's sites, in the structure's order.", "The formation energy is relative to bcc Li, fcc Ag, fcc Cu and Cl₂ molecules.", "Our list of phases has no other structure of this formula, so none was compared.", "r²SCAN binds monovalent Cu in halides too weakly against divalent Cu and the metal, by 0.3 to 0.5 eV for each Cu atom in our tests against measurement. So it makes the real CuCl, CuBr and CuI unstable, and halides with less Cu too stable.", "Without a U, r²SCAN can turn an insulating oxide or halide with moments into a metal.", "r²SCAN can give a metal moments that are too large, or that the real one lacks, and can choose the wrong order."], "caution": "Some of these results are doubtful; see the notes after them.", "values": {"formation_energy_eV_per_atom": -0.901, "energy_above_hull_meV_per_atom": 42, "cohesive_energy_eV_per_atom": 2.8, "band_gap_eV": 0.0, "states_at_fermi_level_per_eV_per_atom": 0.08, "unenhanced_sommerfeld_coefficient_mJ_per_K2_per_mol_of_atoms": 0.2, "density_g_per_cm3": 3.78, "volume_Å3_per_atom": 21.94, "magnetic_order": "ferrimagnetic", "kind_of_order_is_decided_in_this_method": false, "net_moment_μB_per_formula_unit": 0.01, "dimensions_of_bonding": 3, "is_polar": true, "nearest_neighbours_Å": {"Cu–Cl": 2.26, "Li–Cl": 2.43, "Ag–Cl": 2.46}, "neighbours": {"Li": "5 Cl (4 at 2.43 to 2.55 and 1 at 2.91 Å) [1 more Cl at 3.25 Å]", "Ag1": "6 Cl at 2.55 to 2.91 Å [AgCl₆ octahedron, uneven bonds, angles 71 to 106°]", "Ag2": "6 Cl (4 at 2.46 to 2.54 and 2 at 2.93 to 3.01 Å) [AgCl₆ octahedron, uneven bonds, angles 78 to 98°]", "Cu": "6 Cl (4 at 2.26 to 2.34 and 2 at 2.92 to 3.02 Å) [CuCl₆ octahedron, uneven bonds, angles 84 to 94°]", "Cl1": "1 Cu at 2.30 Å, 1 Li at 2.47 Å and 2 Ag at 2.70 and 2.93 Å", "Cl2 and Cl5": "2 Ag at 2.46 to 2.73 Å, 1 Li at 2.43 to 2.55 Å and 1 Cu at 2.92 to 3.02 Å", "Cl3": "1 Cu at 2.34 Å, 1 Li at 2.51 Å and 2 Ag at 2.54 and 2.91 Å", "Cl4": "1 Cu at 2.26 Å, 2 Ag at 2.55 and 3.01 Å and 1 Li at 2.91 Å", "Cl6": "1 Cu at 2.30 Å and 2 Ag at 2.52 and 2.70 Å"}, "shortest_distances_of_other_pairs_Å": {"Ag–Cu": 3.43, "Li–Ag": 3.47}, "lowest_mixture_of_other_formulas": [{"formula": "CuCl2", "space_group": "C2/m", "share_of_atoms": 0.3, "formation_energy_eV_per_atom": -0.755, "structure_is_from": "the Materials Project"}, {"formula": "Ag3Cl5", "space_group": "C2/m", "share_of_atoms": 0.267, "formation_energy_eV_per_atom": -0.584, "structure_is_by_analogy": true}, {"formula": "Ag3Cl4", "space_group": "P-1", "share_of_atoms": 0.233, "formation_energy_eV_per_atom": -0.626, "structure_is_by_analogy": true}, {"formula": "LiCl", "space_group": "Fm-3m", "share_of_atoms": 0.2, "formation_energy_eV_per_atom": -2.071, "structure_is_from": "the Materials Project"}], "energy_above_that_mixture_meV_per_atom": 42}, "structure": {"cell": {"a": 6.374, "b": 6.416, "c": 6.778, "alpha": 69.23, "beta": 63.16, "gamma": 64.89}, "sites": [["Li", "1a", 0, 0, 0], ["Ag", "1a", 0.2604, 0.279, 0.1399], ["Ag", "1a", 0.775, 0.7968, 0.6034], ["Cu", "1a", 0.4495, 0.4693, 0.5642], ["Cl", "1a", 0.0954, 0.3734, 0.8042], ["Cl", "1a", 0.1608, 0.8779, 0.3212], ["Cl", "1a", 0.3765, 0.69, 0.8126], ["Cl", "1a", 0.5491, 0.2459, 0.3222], ["Cl", "1a", 0.6967, 0.0429, 0.8529], ["Cl", "1a", 0.8113, 0.5617, 0.354]], "relaxed_in": "r²SCAN", "before_relaxation": {"source": "a calculated one from the Alexandria database", "space_group": "P1", "cell": {"a": 6.418, "b": 6.595, "c": 6.848, "alpha": 71.32, "beta": 63.74, "gamma": 65.91}, "sites": [["Li", "1a", 0, 0, 0], ["Ag", "1a", 0.2473, 0.2699, 0.1551], ["Ag", "1a", 0.7607, 0.7989, 0.6199], ["Cu", "1a", 0.4339, 0.461, 0.5905], ["Cl", "1a", 0.0814, 0.3749, 0.8298], ["Cl", "1a", 0.1274, 0.8893, 0.3233], ["Cl", "1a", 0.3647, 0.6895, 0.8249], ["Cl", "1a", 0.5135, 0.2551, 0.3454], ["Cl", "1a", 0.6777, 0.0371, 0.8847], ["Cl", "1a", 0.7987, 0.534, 0.3895]]}}, "notes_on_the_results": {"notes": ["The states at the Fermi level are averaged over about 0.1 eV. Its bands overlap so little that this average may be what gives it most of them, so they and the Sommerfeld coefficient are only rough.", "Another order lies about as low in the rougher runs, and the net moment is small, so the kind of order isn't decided.", "Through its 5 Cl, Li shares edges with 3 Ag, and corners with 4 Ag and 5 Cu. Through its 6 Cl, Ag1 shares a face with 1 Cu, edges with 2 Li, and corners with 1 Li, 6 Ag (Ag–Cl–Ag 120 to 133°) and 3 Cu. Through its 6 Cl, Ag2 shares edges with 1 Li and 3 Cu, and corners with 3 Li and 6 Ag (Ag–Cl–Ag 120 to 133°). Through its 6 Cl, Cu shares a face with 1 Ag, edges with 3 Ag, and corners with 5 Li and 3 Ag.", "Any gap is under 0.05 eV, as the valence and conduction bands touch or nearly do. They are at most 0.02 eV apart."]}, "run_times": {"relaxation_and_ground_state": ["The learned potential PET-MAD, first guess at the structure, which DFT may not use (10 atoms): 16 s on 4 vCPUs (AMD EPYC).", "r²SCAN single point (10 atoms, 48 k-points, spin-polarised): 32 s on 4 vCPUs (Intel Xeon).", "r²SCAN single point, 23 runs: from 7 s (10 atoms, 144 k-points, spin-polarised, light settings) to 71 s (10 atoms, 441 k-points, spin-polarised) on 16 vCPUs, summing to 10 min.", "r²SCAN relaxation (10 atoms, 180 k-points, spin-polarised, 8 steps): 1.9 min on 16 vCPUs (Intel Xeon).", "r²SCAN single point with band energies, 5 runs (10 atoms, 448 k-points, spin-polarised): from 70 s (bands at 30 k-points) to 1.7 min (bands at 73 k-points) on 16 vCPUs (Intel Xeon), summing to 7.5 min.", "Together these used 5.3 vCPU-hours."]}}